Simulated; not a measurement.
{"formula": "K3PbMn2Cl9", "space_group": "P-3m1", "property": "relaxed structure and formation energy", "method": {"name": "r²SCAN+U+rVV10 (U = 1.7 eV on Mn)", "program": "dft", "known_error": "On oxides and halides with a U in our tests, it missed measured formation enthalpies by 0.03 eV per atom and volumes by 2% on average. Its competing phases and elements may have used any of our builds. Put on one zero, their energies agreed within 0.13 meV per atom in nine of ten, but about one magnetic run in fifty ended in another state."}, "notes": ["A learned potential took the relaxation's first steps, and DFT finished it. No distortion of lower symmetry was looked for, except any that an order of spins or orbitals brings, so the crystal may be unstable against one.", "The values with spin–orbit coupling rest on a further run, with no atom moved and the spins started along c. All the others leave it out. In our tests on four compounds of Pb, formation energies lay 0.12 eV per atom below measured enthalpies on average without the coupling, and 0.03 below with it.", "The hull is built from a list of measured and predicted phases of these elements, in the same method. Most of those were relaxed by a learned potential and then loosely by DFT, which in a few left the potential's cell as it was.", "The energies of the metals with a U, and of O₂, F₂ and Cl₂, each have a shift that is fitted to measured formation enthalpies.", "A label such as K1 counts that element's sites, in the structure's order.", "The formation energy is relative to bcc K, fcc Pb, Mn's fitted energy and Cl₂'s fitted energy.", "Our list of phases has no other structure of this formula, so none was compared.", "In our tests on five chlorides and bromides, the gap in r²SCAN with a U was up to 1.5 eV too narrow.", "With spin–orbit coupling a gap in r²SCAN+U+rVV10 is usually too narrow, so it needn't be nearer the real one than the gap without.", "r²SCAN+U+rVV10 can choose the wrong magnetic order, or give one to a crystal that really has none."], "values": {"formation_energy_eV_per_atom": -1.792, "energy_above_hull_meV_per_atom": 69, "band_gap_eV": 3.93, "gap_is_direct": false, "least_direct_gap_eV": 3.99, "density_g_per_cm3": 2.95, "volume_Å3_per_atom": 28.23, "magnetic_order": "antiferromagnetic", "kind_of_order_is_decided_in_this_method": true, "net_moment_μB_per_formula_unit": 0.0, "formation_energy_with_spin_orbit_eV_per_atom": -1.771, "band_gap_with_spin_orbit_eV": 3.29, "dimensions_of_bonding": 3, "is_polar": false, "nearest_neighbours_Å": {"Mn–Cl": 2.47, "Pb–Cl": 2.81, "K–Cl": 3.31}, "neighbours": {"K1": "12 Cl (6 at 3.56 and 6 at 3.60 Å) [KCl₁₂ cuboctahedron]", "K2": "9 Cl (3 at 3.31 and 6 at 3.61 Å)", "Pb": "6 Cl at 2.81 Å [PbCl₆ octahedron, angles 81 to 99°]", "Mn": "6 Cl (3 at 2.47 and 3 at 2.55 Å) [MnCl₆ octahedron]", "Cl1": "2 Mn at 2.55 Å (180° apart) and 4 K (2 at 3.31 and 2 at 3.60 Å)", "Cl2": "1 Mn at 2.47 Å, 1 Pb at 2.81 Å (Mn–Cl–Pb 173°) and 3 K (1 at 3.56 and 2 at 3.61 Å)"}, "lowest_mixture_of_other_formulas": [{"formula": "KMnCl3", "space_group": "Pnma", "share_of_atoms": 0.611, "formation_energy_eV_per_atom": -1.919, "structure_is_from": "the Materials Project"}, {"formula": "KPb2Cl5", "space_group": "P2_1/c", "share_of_atoms": 0.267, "formation_energy_eV_per_atom": -1.618, "structure_is_from": "the Materials Project"}, {"formula": "K4MnCl6", "space_group": "R-3c", "share_of_atoms": 0.122, "formation_energy_eV_per_atom": -2.097, "structure_is_by_analogy": true}], "energy_above_that_mixture_meV_per_atom": 69}, "structure": {"cell": {"a": 7.199, "c": 9.434}, "sites": [["K", "1a", 0, 0, 0], ["K", "2d", "1/3", "2/3", 0.2731], ["Pb", "1b", 0, 0, 0.5], ["Mn", "2d", "1/3", "2/3", 0.8437], ["Cl", "3e", 0.5, 0, 0], ["Cl", "6i", 0.1698, 0.8302, 0.6962]], "relaxed_in": "r²SCAN+U+rVV10 (U = 1.7 eV on Mn)", "before_relaxation": {"source": "a calculated one from the Alexandria database", "space_group": "P-3m1", "cell": {"a": 7.304, "c": 9.518}, "sites": [["K", "1a", 0, 0, 0], ["K", "2d", "1/3", "2/3", 0.2691], ["Pb", "1b", 0, 0, 0.5], ["Mn", "2d", "1/3", "2/3", 0.841], ["Cl", "3e", 0.5, 0, 0], ["Cl", "6i", 0.1713, 0.8287, 0.6956]]}}, "notes_on_the_results": {"notes": ["Through its 6 Cl, Pb shares corners with 6 Mn. Through its 6 Cl, Mn shares corners with 3 Pb and 3 Mn (Mn–Cl–Mn 180°). That count leaves out K.", "Occupations of the d shells' natural orbitals, out of 1 for each spin, with U = 1.7 eV on Mn: Mn, majority 1.00 × 3, 0.99 × 2 and minority 0.10 × 2, 0.03 × 3.", "The band gap is indirect, from K to H. The least direct gap lies at H."]}, "run_times": {"relaxation_and_ground_state": ["The learned potential PET-OMat, first guess at the structure, which DFT may not use (15 atoms): 8 s on 4 vCPUs (AMD EPYC).", "r²SCAN+U+rVV10 single point, 7 runs (spin-polarised): from 19 s (15 atoms, 18 k-points, light settings) to 30 s (30 atoms, 9 k-points, light settings) on 4 vCPUs (Intel Xeon), summing to 2.8 min.", "r²SCAN+U+rVV10 single point, 4 runs (30 atoms, spin-polarised, light settings): from 19 s to 24 s (both of those: 18 k-points) on 16 vCPUs (Intel Xeon), summing to 86 s.", "r²SCAN+U+rVV10 relaxation, 3 runs (15 atoms, spin-polarised): from 15 s (100 k-points, 2 steps) to 17 s (100 k-points, 4 steps) on 16 vCPUs (Intel Xeon), summing to 48 s.", "r²SCAN+U+rVV10 single point with band energies, 3 runs (15 atoms, spin-polarised): from 15 s (18 k-points, bands at 10 k-points) to 26 s (100 k-points, bands at 26 k-points) on 16 vCPUs (Intel Xeon), summing to 63 s.", "r²SCAN+U+rVV10+SOC single point with band energies, 2 runs (15 atoms, 18 k-points): 22 s (bands at 10 k-points) and 43 s (with a search for the band edges over many further k-points) on 16 vCPUs (Intel Xeon).", "Together these used 82 vCPU-minutes."]}}